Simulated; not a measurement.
{"formula": "MnPtS4", "space_group": "C2/m", "property": "phonon spectrum", "method": {"name": "harmonic phonons by finite displacements in r²SCAN+rVV10", "program": "The DFT code for the forces and phonopy 4.13 for the interpolation, with our own scripts for the force constants and sums", "known_error": "In our tests of r²SCAN on magnetic insulators, mostly with a U, the highest optical frequency at Γ, without any longitudinal shift, was typically 1% from the measured one and at worst 35% (17 crystals), and the entropy, which lacks the spins' part, up to 22% too low (4)."}, "notes": ["The force constants are from frozen waves at 6 distinct wavevectors, on a superlattice that is at least 6 Å across.", "The sums over the modes are given whether or not the crystal survives to each temperature, and leave out anharmonicity, thermal expansion and the spins' part.", "An instability between the calculated wavevectors could be missed, as could a weak one to a uniform strain.", "The Debye temperature is that of a Debye spectrum with the same mean frequency, and can lie far from the usual one, which rests on the sound waves.", "The dispersion's lines are in the reciprocal axes of the conventional cell, and run from Γ up to the wave that doubles the primitive cell. A point with * is interpolated, which is least sure for the lowest branches, and can make a real mode imaginary. On a superlattice under 10 Å across, a low mode with * can be off by half or more, as one was in our test of HfVGe. Without the LO–TO splitting, its longitudinal modes may be too low at ζ = 0, and any interpolated point is less sure.", "Wavevectors q are in the reciprocal axes of the conventional cell.", "The values leave out spin–orbit coupling.", "The remaining notes are on the crystal's structure and ground state.", "Without a U, the gap in r²SCAN+rVV10 of a compound with moments on an open d shell can be several times too narrow.", "r²SCAN+rVV10 can choose the wrong magnetic order, or give one to a crystal that really has none."], "caution": "Some of these results are doubtful; see the notes after them.", "values": {"has_imaginary_modes": false, "highest_frequency_cm-1": 365, "optical_frequencies_at_gamma_cm-1": [115, 118, 188, 247, 262, 272, 291, 293, 301, 312, 313, 321, 340, 349, 360], "frequencies_at_zone_boundary_cm-1": {"q = (1, 0, 0)": [29, 29, 42, 126, 130, 184, 244, 261, 282, 291, 295, 298, 305, 323, 324, 342, 345, 365], "q = (0, 0, 1/2)": [49, 59, 73, 84, 110, 148, 262, 263, 283, 302, 307, 311, 316, 317, 318, 336, 343, 347], "q = (1, 0, 1/2)": [60, 78, 82, 93, 111, 147, 260, 271, 287, 300, 305, 314, 314, 320, 328, 334, 339, 356], "q = (1/2, 1/2, 1/2)": [89, 113, 144, 152, 187, 206, 248, 253, 290, 290, 292, 299, 305, 310, 332, 337, 349, 356], "q = (1/2, 1/2, 0)": [95, 124, 136, 159, 174, 197, 264, 287, 291, 294, 301, 303, 305, 305, 329, 331, 337, 345]}, "dispersion_cm-1": {"(ζ, 0, 0)": {"ζ = 0": [0, 0, 0, 115, 118, 188, 247, 262, 272, 291, 293, 301, 312, 313, 321, 340, 349, 360], "ζ = 1/4*": [11, 12, 16, 117, 119, 187, 247, 262, 273, 291, 294, 300, 312, 314, 322, 340, 349, 361], "ζ = 1/2*": [21, 21, 30, 122, 123, 186, 245, 261, 277, 290, 295, 298, 309, 319, 323, 340, 348, 363], "ζ = 3/4*": [27, 27, 39, 125, 128, 184, 244, 261, 280, 291, 295, 298, 306, 323, 323, 341, 347, 365], "ζ = 1": [29, 29, 42, 126, 130, 184, 244, 261, 282, 291, 295, 298, 305, 323, 324, 342, 345, 365]}, "(0, ζ, 0)": {"ζ = 0": [0, 0, 0, 115, 118, 188, 247, 262, 272, 291, 293, 301, 312, 313, 321, 340, 349, 360], "ζ = 1/4*": [56, 87, 130, 135, 175, 181, 252, 258, 278, 286, 293, 307, 322, 326, 329, 329, 335, 342], "ζ = 1/2*": [95, 124, 136, 159, 174, 196, 264, 289, 291, 291, 299, 303, 303, 310, 327, 334, 334, 345], "ζ = 3/4*": [60, 84, 130, 134, 172, 179, 260, 268, 283, 290, 294, 313, 318, 319, 327, 329, 337, 344], "ζ = 1": [29, 29, 42, 126, 130, 184, 244, 261, 282, 291, 295, 298, 305, 323, 324, 342, 345, 365]}, "(0, 0, ζ)": {"ζ = 0": [0, 0, 0, 115, 118, 188, 247, 262, 272, 291, 293, 301, 312, 313, 321, 340, 349, 360], "ζ = 1/8*": [7, 22, 38, 110, 115, 181, 249, 270, 271, 291, 294, 301, 311, 314, 322, 340, 348, 358], "ζ = 1/4*": [18, 42, 72, 96, 106, 167, 253, 269, 285, 290, 301, 301, 310, 315, 322, 342, 346, 353], "ζ = 3/8*": [34, 61, 77, 94, 99, 154, 258, 266, 284, 302, 304, 308, 310, 315, 321, 339, 345, 348], "ζ = 1/2": [49, 59, 73, 84, 110, 148, 262, 263, 283, 302, 307, 311, 316, 317, 318, 336, 343, 347]}}, "density_of_states": {"bin_width_cm-1": 20, "percent_of_modes": [0, 1, 2, 3, 5, 5, 5, 4, 5, 3, 1, 0, 5, 7, 14, 16, 15, 9, 0]}, "mean_frequency_cm-1": 245, "mean_frequency_by_element_cm-1": {"Mn": 224, "Pt": 145, "S": 276}, "debye_temperature_of_the_mean_frequency_K": 471, "widest_gap_cm-1": 38, "branch_groups": [{"branches": 6, "range_cm-1": [0, 206], "kinetic_energy_percent": {"Pt": 41, "S": 32, "Mn": 28}}, {"branches": 12, "range_cm-1": [244, 365], "kinetic_energy_percent": {"S": 84, "Mn": 11}}], "zero_point_energy_meV_per_atom": 45.6, "vibrational_free_energy_meV_per_atom": {"50 K": 45, "100 K": 43, "200 K": 31, "298 K": 9, "600 K": -97, "1000 K": -297}, "vibrational_entropy_J_per_K_mol_atoms": {"50 K": 2.0, "100 K": 6.6, "200 K": 16.9, "298 K": 25.2, "600 K": 41.4, "1000 K": 53.9}, "isochoric_heat_capacity_J_per_K_mol_atoms": {"50 K": 3.7, "100 K": 10.5, "200 K": 19.0, "298 K": 21.9, "600 K": 24.1, "1000 K": 24.6}, "isochoric_specific_heat_at_298_K_J_per_g_K": 0.348, "mean_on_site_force_constant_N_per_m": {"Mn": 193, "Pt": 331, "S": 154}, "rms_displacement_along_one_axis_at_298_K_Å": {"Mn": 0.088, "Pt": 0.077, "S": 0.089}, "rms_displacement_along_one_axis_at_0_K_Å": {"Mn": 0.043, "Pt": 0.029, "S": 0.048}, "rms_displacement_by_axis_at_298_K_Å": {"Mn": {"a": 0.101, "b": 0.075, "c": 0.079}, "Pt": {"a": 0.088, "b": 0.06, "c": 0.068}, "S": {"a": 0.096, "b": 0.079, "c": 0.083}}}, "structure": {"cell": {"a": 12.449, "b": 3.458, "c": 5.957, "beta": 118.3}, "sites": [["Mn", "2a", 0, 0, 0], ["Pt", "2d", 0, 0.5, 0.5], ["S", "4i", 0.117, 0, 0.4457], ["S", "4i", 0.3829, 0, 0.0453]], "relaxed_in": "r²SCAN+rVV10", "starting_structure": "a calculated one from the Alexandria database"}, "ground_state": {"method": "r²SCAN+rVV10", "program": "dft", "energy_above_hull_meV_per_atom": 28, "magnetic_order": "antiferromagnetic"}, "notes_on_the_results": {"notes": ["No Born charges could be had, so the LO–TO splitting is left out near Γ, and the top of each band of modes may be too low. So may the highest frequency, and any gap between the bands may be too wide or not be real.", "The zone's boundary is listed only where a wave doubles the cell. The softest mode there has 54% of its kinetic energy on Pt, 31% on S and 14% on Mn, and moves the atoms mostly along c.", "The displacements are rough, since they rest on long waves that slide layers, chains or molecules past one another.", "The forces are those of its calculated antiferromagnetic order at 0 K."]}, "run_times": {"this_property": ["r²SCAN+rVV10 single point, 58 runs (spin-polarised): from 20 s (12 atoms, 240 k-points) to 1.7 min (24 atoms, 120 k-points) on 16 vCPUs, summing to 56 min.", "PBEsol+U single point, 12 runs (12 atoms, spin-polarised): from 7 s (36 k-points, light settings) to 16 s (54 k-points) on 4 vCPUs (AMD EPYC), summing to 2.2 min.", "PBEsol+U search for the lowest filling of the orbitals, 2 runs (12 atoms, spin-polarised, light settings): 5 s (16 k-points) and 8 s (24 k-points) on 4 vCPUs (AMD EPYC).", "PBEsol+U relaxation, 3 runs (12 atoms, spin-polarised): from 25 s (480 k-points, 2 steps) to 33 s (108 k-points, 12 steps) on 16 vCPUs (AMD EPYC), summing to 85 s.", "PBEsol+U single point with band energies (12 atoms, 480 k-points, bands at 315 k-points, spin-polarised): 32 s on 16 vCPUs (AMD EPYC).", "phonopy, phonon spectrum and thermal properties from given force constants (6 atoms): 2 s on 4 vCPUs (AMD EPYC).", "phonopy, phonon density of states from given force constants (6 atoms): 2 s on 4 vCPUs (AMD EPYC).", "phonopy, phonon dispersion from given force constants (6 atoms): 2 s on 4 vCPUs (AMD EPYC).", "Together these used 16 vCPU-hours."]}}